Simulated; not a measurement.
{"formula": "Ni3P", "space_group": "Cmcm", "property": "plasma frequency and Fermi velocity", "method": {"name": "r²SCAN", "program": "The DFT code and BoltzTraP2 26.3.1", "known_error": "In our tests on 28 metals, its plasma frequencies missed the measured ones by 13% in the median and were mostly too high, most of all in the magnets Fe and FeSn, at 1.7 and 2.6 times the measured."}, "notes": ["BoltzTraP2 interpolated the bands from 970 irreducible k-points. The sums over the Fermi surface are at 300 K, without spin–orbit coupling. The plasma frequency is Drude's, unscreened. All electrons are taken to have one mean free path λ, which isn't calculated. Correlations that make electrons heavier are left out."], "caution": "The crystal's structure or ground state is in some doubt; see the notes after the results.", "structure": {"cell": {"a": 3.353, "b": 7.785, "c": 6.58}, "sites": [["Ni", "4c", 0, 0.0567, 0.25], ["Ni", "8f", 0, 0.3563, 0.0588], ["P", "4c", 0, 0.7593, 0.25]], "relaxed_in": "r²SCAN", "starting_structure": "a calculated one from the Alexandria database"}, "values": {"plasma_frequency_eV": 4.11, "rms_fermi_velocity_1e5_m_per_s": 4.21, "resistivity_times_mean_free_path_1e-16_ohm_m2": 12.6, "lowest_plasma_frequency_eV": 3.27, "highest_plasma_frequency_eV": 5.07, "resistivity_times_mean_free_path_along_best_axis_1e-16_ohm_m2": 8.2, "resistivity_times_mean_free_path_along_worst_axis_1e-16_ohm_m2": 19.4}, "ground_state": {"method": "r²SCAN", "program": "dft", "energy_above_hull_meV_per_atom": 7, "magnetic_order": "none"}, "notes_on_the_results": {"notes": ["The plasma frequency is 5.07 eV along b, 3.77 along a and 3.27 along c, with a root mean square of 4.11.", "The resistivity times λ is 8.20 × 10⁻¹⁶ Ω m² along b, 15.3 along a and 19.4 along c, with a harmonic mean of 12.6.", "The remaining notes are on the crystal's structure and ground state.", "The crystal lies 7 meV per atom above another structure of this formula, a measured one (COD 9011823) in space group I-4."]}, "run_times": {"this_property": ["r²SCAN single point with band energies (8 atoms, 540 k-points, bands at 144 k-points): 13 s on 4 vCPUs (AMD EPYC).", "r²SCAN single point with band energies, 4 runs (8 atoms, 540 k-points): from 8 s (bands at 320 k-points) to 12 s (bands at 970 k-points) on 16 vCPUs (AMD EPYC), summing to 38 s.", "BoltzTraP2, band interpolation and Boltzmann transport, 3 runs (8 atoms, 5 bands): from 3 s (144 irreducible k-points) to 6 s (970 irreducible k-points) on 4 vCPUs (AMD EPYC), summing to 13 s.", "Together these used 12 vCPU-minutes."]}}